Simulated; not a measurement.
{"formula": "Rb5Au3O2", "space_group": "Pbam", "property": "effective masses", "method": {"name": "r²SCAN+rVV10 without spin–orbit coupling or phonons, as the bare bands' conductivity masses, averaged over each edge's carriers at 300 K", "program": "The DFT code and BoltzTraP2 26.3.1", "known_error": "We have no test on bands as narrow as its holes', whose masses depend strongly on the functional, and whose real carriers often hop as small polarons, while in our tests the electrons' masses of 12 semiconductors were 8% off HSE06's."}, "notes": ["A carrier's mass is the harmonic mean over directions.", "The distance to the next band is the least at one k-point, among the states within 0.1 eV of the edge.", "Spin–orbit coupling on its heavy atoms can change the masses markedly.", "Coordinates of k are in the reciprocal axes of the conventional cell.", "The remaining notes are on the crystal's structure and ground state.", "In our tests on compounds of Rh, Ir, Pd, Pt or Au with oxygen or a halogen, the gap in r²SCAN+rVV10 was typically 30 to 50% narrower than HSE06's, which may itself be too wide.", "With spin–orbit coupling a gap in r²SCAN+rVV10 is usually too narrow, so it needn't be nearer the real one than the gap without."], "caution": "Some of these results are doubtful; see the notes after them.", "structure": {"cell": {"a": 7.267, "b": 14.175, "c": 5.615}, "sites": [["Rb", "2a", 0, 0, 0], ["Rb", "4g", 0.1113, 0.2642, 0], ["Rb", "4h", 0.1728, 0.6037, 0.5], ["Au", "2c", 0, 0.5, 0], ["Au", "4h", 0.1538, 0.8575, 0.5], ["O", "4g", 0.1773, 0.609, 0]], "relaxed_in": "r²SCAN+rVV10", "starting_structure": "a measured one from the Crystallography Open Database"}, "values": {"electron_mass_mₑ": 0.69, "electron_masses_by_direction_mₑ": {"along c": 0.5, "along b": 0.78, "along a": 0.92}, "electron_density_of_states_mass_mₑ": 1.7, "effective_density_of_conduction_states_at_300_K_per_cm3": 5.7e+19, "conduction_bottom_at": "zone-boundary point k = (0, 0, 0.5)", "distance_to_the_next_conduction_band_eV": 0.0, "hole_mass_mₑ": 4.2, "hole_masses_by_direction_mₑ": {"along c": 2.5, "along a": 4.0, "along b": 15}, "hole_density_of_states_mass_mₑ": 10, "effective_density_of_valence_states_at_300_K_per_cm3": 8.4e+20, "valence_top_at": "Γ", "distance_to_the_next_valence_band_eV": 0.0}, "ground_state": {"method": "r²SCAN+rVV10", "program": "dft", "energy_above_hull_meV_per_atom": 12, "magnetic_order": "none"}, "notes_on_the_results": {"notes": ["With spin–orbit coupling the valence top is at a point near k = (0.42, 0, 0), so the holes' masses may differ from these."]}, "run_times": {"this_property": ["r²SCAN+rVV10 single point with band energies, 6 runs (20 atoms, 18 k-points): from 13 s (bands at 28 k-points) to 90 s (bands at 320 k-points) on 16 vCPUs (AMD EPYC), summing to 4.3 min.", "r²SCAN+rVV10 single point with band energies (20 atoms, 18 k-points, bands at 2 k-points): 19 s on 4 vCPUs (AMD EPYC).", "BoltzTraP2, band interpolation and Boltzmann transport (20 atoms, 8 bands, 621 irreducible k-points): 19 s on 4 vCPUs (AMD EPYC).", "Together these used 72 vCPU-minutes."]}}